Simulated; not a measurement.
{"film": "amorphous In₂O₃ (in cells of 150 atoms)", "defect": "one H in an oxygen vacancy", "method": "Plane-wave PAW DFT in our DFT code, at the one k-point (¼, ¼, ¼) and at the film's own fixed lattice. r²SCAN found the structures, with the middle of a smooth cutoff at 330 eV in the searches and then at 540 eV. HSE06, DD-PBE0 and HISS are single points at those structures, at 510 eV. DD-PBE0 has 1/ε∞ = 0.238 of exact exchange, by the film's calculated ε∞, and HISS is a double range-separated hybrid. An even number of electrons was relaxed without spin, and then tested for a lower magnetic state in r²SCAN, but in the hybrids only at saddles with a narrow gap. \"HSE06, relaxed\" is no single point, but has each structure converged again in HSE06. At each charge DFT relaxed starting structures about the site, and for a full shell that stayed there a learned potential proposed more. The lowest form at the site was taken, which needn't be the lowest in the cell. Where hops were searched, it then settled, step by step, into any lower minimum that it reaches with its electrons kept, either over less than 0.2 eV or, if that minimum is no hop away, by a way no higher than its lowest hop. Values are for the settled form unless they say otherwise. Only forms with the H on metal were searched, and a hydroxyl beside trapped electrons may lie lower, as one did by 1.1 eV in r²SCAN in a cell of amorphous SnO₂. Further electrons count as the defect's if a metal within 4.2 Å of the H has a good share of them, so their trap may be a new bond beside it. Some starts at −1 moved metals, an O or the H by 1 to 3 Å to make room for one, and how fast such a form arises is unknown. The learned potential followed up only the first round of those starts, and only where that gave a new or lower form. A formation energy has the Fermi level at the conduction edge, counts O from ½O₂ and H from ½H₂ at rest, and has Kumagai and Oba's correction for a charge's images. A level (q/q′) is the Fermi level at which those charges tie. Levels are counted from the same method's conduction edge in the perfect cell, with its atoms at rest, so a negative one is in the gap and a positive one in the band. A hop moves an O or H by over 1.5 Å to another site, or changes what an H is bonded to. It keeps any trapped electrons at every minimum and saddle on its way, and in r²SCAN has a barrier back of at least 0.15 eV. Its barrier is r²SCAN's highest saddle over the start, with no zero-point energy or correction for images. Where it has several, those within 0.1 eV of that one were tested too, and some lower ones, as where its prefactor is large. Its rate adds the waiting time over any of them that lengthens the wait by a quarter or more in some method. An untested one may still be the slowest. A rate is along that one way, and counts no time in any minimum but the start. A hop's end may fall further. A single hop may be undone, so these aren't the activation energies of diffusion. Rates are from harmonic transition-state theory with quantum modes and no thermal expansion, times Skodje and Truhlar's tunnelling factor for a parabolic barrier. A prefactor is one saddle's rate divided by exp(−barrier/kT), so it includes the zero-point energy, which the barrier leaves out. Every method's rate has r²SCAN's prefactor, in which any other mode within 15 cm⁻¹ of zero counts as 15. A site that has no such form, as one that traps nothing, has no value. A hop is a site's lowest of its sort in r²SCAN, even where the defect would sooner ionise. A site has no value where none of that sort was converged, and may have none where its search suggests a lower one, so those that have one needn't be typical. Nor has it one in a method in which the hop is shallow, with a filled level at its start or a counted saddle over the conduction edge or within 0.3 eV of it. Two sites of a cell that give the same values, as where they lead to one form, count once. Each quantity is over the sites that have it in all the methods shown, and a method that lacks over a fifth of its sites isn't shown. Sites are grouped by the metals about the vacant site, the hydroxyl's O or the hydride, and for a level about the O that was taken out.", "film's_making": "The film is modelled by 6 cubic and periodic cells of 150 atoms, with no surface and no hydrogen of their own. They're fully oxidised (In at +3), so no cation dopes them, and they have no carriers. A learned potential cooled each from a melt, at 30 K/ps from 1,900 to 700 K, at no pressure. 6 more of this film's cells were dropped for beginning to crystallise. r²SCAN relaxed the cells to zero pressure, though a cube keeps a shear stress, mostly of 1 to 2 GPa, and aged them: it put a vacancy (neutral, and +2) or a proton at each O, or a hydride beside each metal atom, relaxed, undid that and relaxed again, and kept forms that were over 0.04 eV lower with no O–O or metal–metal bond. A wider search can still find lower ones. A sputtered or ALD film isn't made so, and its structure may differ.", "known_errors": {"levels": "A random sample of defects was repeated, across some tens of amorphous oxides of In or Sn with various other cations. At the same structures, 34 r²SCAN levels differed in VASP by 0.03 eV, and 70 formation energies by 0.05 (root mean squares; 2 and 4% of the gap). From each method's conduction edge, 136 levels lay on average 0.53 eV higher in r²SCAN than in the RPA with G₀W₀'s edge, and 0.38 higher in HSE06 (20 and 14% of G₀W₀'s gap). DD-PBE0's and HISS's differed from the RPA's by 2 and 4% of it (root mean squares), though their gaps are 19 and 23% wider. None of those was a one-electron level, or that of a hydroxyl's own search. The following tests are of the same methods in amorphous In–Ga–Zn oxides, and not in this film. At 34 sites r²SCAN's search was repeated with twice the effort and another seed. Of their 60 forms, 49 kept their energy within 0.05 eV. Seven came out lower, by up to 0.4 eV (about 30% of r²SCAN's gap), and four higher, by up to 0.75. Forms in five compositions were relaxed again in cells eight times as large, in r²SCAN at the lower cutoff and with no new search. Some bare vacancies then gave their electrons to the band, and fell by 0.4 to 1.5 eV (30% of r²SCAN's gap or more), so the small cell can hold forms that a film wouldn't. They were all three neutral ones whose filled level lay within 0.3 eV of the conduction edge, three of 13 from there to 0.7, and seven of nine at +1 within 0.6, but none of 13 deeper forms. With electrons kept at the defect, 39 levels moved by 0.05 eV (root mean square; 4% of that gap), and 81 formation energies by 0.06, but 20 others, in which more than five atoms move over 0.5 Å, by 0.18 (15%). Those tests were made before starts that rearrange the film were added at −1. With about twice the starts, that form's energy then stayed within 0.05 eV at 11 of 16 sites, fell at two, by up to 0.7 eV (about half of r²SCAN's gap), and rose at three, by up to 0.5. In cells eight times as large, 20 forms with two electrons trapped beside one H were relaxed again too. Five of the nine whose filled level lay over r²SCAN's conduction edge or within 0.3 eV of it gave them to the band, but none of 11 deeper ones. With their electrons kept, their levels moved by 0.05 eV (root mean square; 3% of r²SCAN's gap).", "hops": "A random sample of defects was repeated, across some tens of amorphous oxides of In or Sn with various other cations. At the same structures, 55 r²SCAN barriers differed in VASP by 0.04 eV (root mean square; 5% of their mean). Against the RPA at the same structures, 227 barriers differed by 14% of their mean in r²SCAN, 8% in HSE06, 7% in DD-PBE0 and 18% in HISS (root mean squares). On average r²SCAN's were 7% lower, and HISS's 7% higher. The following tests are of the same methods in amorphous In–Ga–Zn oxides, and not in this film. At 34 sites r²SCAN's search was repeated with twice the effort and another seed. Of their 50 lowest barriers, 37 stayed within 0.05 eV. The rest moved by a median of 24%, and three several-fold, mostly as the defect began in another form. At the full cutoff and with opposite finite differences, 12 hops' r²SCAN prefactors moved by 0.08 of a decade (root mean square; 20%), but the harmonic approximation itself wasn't tested. Converged again in cells eight times as large, in r²SCAN at the lower cutoff, 61 barriers moved by 0.10 eV (root mean square; 12% of their mean), and most where the defect rearranges the film widely. Nine more had saddles whose filled level lay over r²SCAN's conduction edge or within 0.3 eV of it, and at least four of those ionised. Even with their electrons kept at the defect, the nine fell by 25% on average (17% in HSE06 at those structures), and two by over 75%."}, "lab_check": {"levels": "Nothing that this method gives for defects in this film has been checked against measurements. Against six measured amorphous oxides with Sn or Mg, HSE06's gaps were on average 31% too narrow, and HISS's and DD-PBE0's 12 and 15% off (root mean squares). What follows is of the same method in oxides of In, Ga and Zn alone. We found no measured thermodynamic level or formation energy of this defect in an amorphous film, so those and their trends with composition are unchecked. In crystalline ZnO, r²SCAN makes H on an O site a shallow donor, as is observed. Five of hydrogen's harmonic wavenumbers in crystalline ZnO and In₂O₃ were 5.3% from measured ones in r²SCAN (root mean square, with the stretches' anharmonicity taken out), which just misses our bar of 5%. This defect's two were 8% low and 5% high. HSE06's gap of amorphous InGaZnO₄ is 21% under measured ones, and DD-PBE0's and HISS's are 8 to 9% over.", "hops": "Nothing that this method gives for defects in this film has been checked against measurements. Against six measured amorphous oxides with Sn or Mg, HSE06's gaps were on average 31% too narrow, and HISS's and DD-PBE0's 12 and 15% off (root mean squares). What follows is of the same method in oxides of In, Ga and Zn alone. We found no measured barrier or rate that is known to be this defect's, so these values are unchecked. Models of films' anneals and transistors' drift that were built on like calculations have missed their tests against measurements."}, "density_g/cm³": 7.01, "sites": "12 in 6 cells, each chosen at random, apart from its cell's others", "of_which_are_in_a_lower_form_of_their_cell,_to_which_the_defect_led,_and_needn't_be_typical": 1, "mean_gap_eV": {"r²SCAN": 0.93, "HSE06": 1.87, "DD-PBE0": 2.44, "HISS": 2.81, "HSE06, relaxed": 1.94}, "sites_that_trap_no_further_electrons_in_r²SCAN,_which_alone_searched_them": 1, "other_sites_by_their_stable_charge_at_the_conduction_edge,_before_any_hop": {"r²SCAN": {"+1": 11}, "HSE06": {"+1": 11}, "DD-PBE0": {"+1": 11}, "HISS": {"+1": 11}, "HSE06, relaxed": {"+1": 9}}, "sites_whose_lowest_way_out_found_in_r²SCAN_is_to_ionise,_by_charge": {"+1": 7}, "the formation energy at charge +1, in eV": {"sites": 12, "mean": {"r²SCAN": 2.37, "HSE06": 2.27, "DD-PBE0": 2.53, "HISS": 2.9, "HSE06, relaxed": 2.3}, "standard_deviation": {"r²SCAN": 0.29, "HSE06": 0.28, "DD-PBE0": 0.28, "HISS": 0.28, "HSE06, relaxed": 0.28}, "least": {"r²SCAN": 1.94, "HSE06": 1.85, "DD-PBE0": 2.11, "HISS": 2.48, "HSE06, relaxed": 1.9}, "most": {"r²SCAN": 2.86, "HSE06": 2.78, "DD-PBE0": 3.05, "HISS": 3.44, "HSE06, relaxed": 2.83}, "HSE06's_mean_by_the_metals": {"In3": "2.27 at 3 sites", "In4": "2.27 at 9 sites"}}, "the energy of filling the same site's vacancy from H₂, from charge 0 to +1, for each H and with electrons at the conduction edge, in eV": {"sites": 8, "mean": {"r²SCAN": -0.86, "HSE06": -0.7, "DD-PBE0": -0.44, "HISS": -0.55, "HSE06, relaxed": -0.65}, "standard_deviation": {"r²SCAN": 0.26, "HSE06": 0.24, "DD-PBE0": 0.25, "HISS": 0.26, "HSE06, relaxed": 0.25}, "least": {"r²SCAN": -1.26, "HSE06": -0.98, "DD-PBE0": -0.73, "HISS": -0.78, "HSE06, relaxed": -0.92}, "most": {"r²SCAN": -0.4, "HSE06": -0.25, "DD-PBE0": 0.01, "HISS": -0.07, "HSE06, relaxed": -0.2}}, "the energy of filling the same site's vacancy from H₂, from charge +2 to +1, for each H and with electrons at the conduction edge, in eV": {"sites": 7, "mean": {"r²SCAN": 0.6, "HSE06": 0.51, "DD-PBE0": 0.25, "HISS": 0.03, "HSE06, relaxed": 0.47}, "standard_deviation": {"r²SCAN": 0.23, "HSE06": 0.27, "DD-PBE0": 0.26, "HISS": 0.34, "HSE06, relaxed": 0.27}, "least": {"r²SCAN": 0.17, "HSE06": 0.05, "DD-PBE0": -0.21, "HISS": -0.54, "HSE06, relaxed": 0.0}, "most": {"r²SCAN": 0.94, "HSE06": 0.92, "DD-PBE0": 0.65, "HISS": 0.58, "HSE06, relaxed": 0.87}}, "the level (+1/−1) from the conduction edge, in eV": {"sites": 9, "mean": {"r²SCAN": 1.41, "HSE06": 1.29, "DD-PBE0": 1.03, "HISS": 1.01, "HSE06, relaxed": 1.24}, "standard_deviation": {"r²SCAN": 0.47, "HSE06": 0.45, "DD-PBE0": 0.46, "HISS": 0.47, "HSE06, relaxed": 0.45}, "least": {"r²SCAN": 0.86, "HSE06": 0.69, "DD-PBE0": 0.44, "HISS": 0.29, "HSE06, relaxed": 0.65}, "most": {"r²SCAN": 2.04, "HSE06": 1.85, "DD-PBE0": 1.6, "HISS": 1.55, "HSE06, relaxed": 1.8}, "note": "It leaves out the 1 at which r²SCAN traps nothing, and so is probably too deep for the film as a whole. At 8 of those 9 sites it rests on a form that is shallow in r²SCAN, with a filled level over the conduction edge or within 0.3 eV of it, and half or more of such forms ionised in a larger cell of an In–Ga–Zn oxide."}, "the level (+1/−1) from the conduction edge once each charge has made the most downhill of its lowest few hops, if any, in eV": {"sites": 9, "mean": {"r²SCAN": 1.53, "HSE06": 1.41, "DD-PBE0": 1.15, "HISS": 1.11, "HSE06, relaxed": 1.36}, "standard_deviation": {"r²SCAN": 0.38, "HSE06": 0.36, "DD-PBE0": 0.37, "HISS": 0.37, "HSE06, relaxed": 0.37}, "least": {"r²SCAN": 0.99, "HSE06": 0.96, "DD-PBE0": 0.69, "HISS": 0.73, "HSE06, relaxed": 0.89}, "most": {"r²SCAN": 2.04, "HSE06": 1.89, "DD-PBE0": 1.63, "HISS": 1.56, "HSE06, relaxed": 1.84}, "note": "It leaves out the 1 at which r²SCAN traps nothing, and so is probably too deep for the film as a whole. At 8 of those 9 sites it rests on a form that is shallow in r²SCAN, with a filled level over the conduction edge or within 0.3 eV of it, and half or more of such forms ionised in a larger cell of an In–Ga–Zn oxide."}, "the formation energy at charge −1, in eV": {"sites": 9, "mean": {"r²SCAN": 5.25, "HSE06": 4.92, "DD-PBE0": 4.66, "HISS": 4.99, "HSE06, relaxed": 4.85}, "standard_deviation": {"r²SCAN": 0.83, "HSE06": 0.81, "DD-PBE0": 0.82, "HISS": 0.87, "HSE06, relaxed": 0.82}, "least": {"r²SCAN": 4.21, "HSE06": 3.88, "DD-PBE0": 3.64, "HISS": 3.69, "HSE06, relaxed": 3.82}, "most": {"r²SCAN": 6.48, "HSE06": 5.99, "DD-PBE0": 5.76, "HISS": 6.04, "HSE06, relaxed": 5.92}, "note": "At 8 of those 9 sites it rests on a form that is shallow in r²SCAN, with a filled level over the conduction edge or within 0.3 eV of it, and half or more of such forms ionised in a larger cell of an In–Ga–Zn oxide."}, "the trapped electrons' Kohn–Sham level, where it's the highest filled one, at charge −1, from the conduction edge, in eV": {"sites": 9, "mean": {"r²SCAN": 0.18, "HSE06": -0.25, "DD-PBE0": -0.81, "HISS": -0.7, "HSE06, relaxed": -0.38}, "standard_deviation": {"r²SCAN": 0.26, "HSE06": 0.34, "DD-PBE0": 0.35, "HISS": 0.43, "HSE06, relaxed": 0.3}, "least": {"r²SCAN": -0.4, "HSE06": -0.99, "DD-PBE0": -1.56, "HISS": -1.61, "HSE06, relaxed": -1.05}, "most": {"r²SCAN": 0.43, "HSE06": 0.07, "DD-PBE0": -0.49, "HISS": -0.29, "HSE06, relaxed": -0.14}, "note": "It leaves out any site whose level is buried in the valence band in one of these methods, and so may be too shallow. At 8 of those 9 sites it rests on a form that is shallow in r²SCAN, with a filled level over the conduction edge or within 0.3 eV of it, and half or more of such forms ionised in a larger cell of an In–Ga–Zn oxide."}, "the barrier of the lowest hop found at charge +1 (from H on metal to a hydroxyl), in eV": {"sites": 5, "mean": {"r²SCAN": 1.03, "HSE06": 1.1, "DD-PBE0": 1.1, "HISS": 1.35, "HSE06, relaxed": 1.1}, "standard_deviation": {"r²SCAN": 0.37, "HSE06": 0.31, "DD-PBE0": 0.32, "HISS": 0.25, "HSE06, relaxed": 0.3}, "least": {"r²SCAN": 0.4, "HSE06": 0.57, "DD-PBE0": 0.55, "HISS": 0.91, "HSE06, relaxed": 0.59}, "most": {"r²SCAN": 1.39, "HSE06": 1.39, "DD-PBE0": 1.41, "HISS": 1.53, "HSE06, relaxed": 1.38}, "note": "In r²SCAN the defect would probably ionise first at 2 of them."}, "log10 of the rate per second of the lowest hop found at charge +1 (from H on metal to a hydroxyl), at 100 °C": {"sites": 5, "mean": {"r²SCAN": 1.0, "HSE06": 0.0, "DD-PBE0": 0.1, "HISS": -3.4, "HSE06, relaxed": 0.0}, "standard_deviation": {"r²SCAN": 5.0, "HSE06": 4.2, "DD-PBE0": 4.4, "HISS": 3.4, "HSE06, relaxed": 4.0}}, "log10 of the rate per second of the lowest hop found at charge +1 (from H on metal to a hydroxyl), at 250 °C": {"sites": 5, "mean": {"r²SCAN": 4.5, "HSE06": 3.8, "DD-PBE0": 3.9, "HISS": 1.4, "HSE06, relaxed": 3.8}, "standard_deviation": {"r²SCAN": 3.6, "HSE06": 3.0, "DD-PBE0": 3.1, "HISS": 2.4, "HSE06, relaxed": 2.9}}, "log10 of the rate per second of the lowest hop found at charge +1 (from H on metal to a hydroxyl), at 400 °C": {"sites": 5, "mean": {"r²SCAN": 6.6, "HSE06": 6.0, "DD-PBE0": 6.0, "HISS": 4.1, "HSE06, relaxed": 6.0}, "standard_deviation": {"r²SCAN": 2.8, "HSE06": 2.4, "DD-PBE0": 2.5, "HISS": 1.9, "HSE06, relaxed": 2.3}}, "the barrier of the lowest hop found at charge +1 (H moves among the metals), in eV": {"sites": 8, "mean": {"r²SCAN": 1.26, "HSE06": 1.27, "DD-PBE0": 1.27, "HISS": 1.36, "HSE06, relaxed": 1.27}, "standard_deviation": {"r²SCAN": 0.5, "HSE06": 0.53, "DD-PBE0": 0.53, "HISS": 0.6, "HSE06, relaxed": 0.53}, "least": {"r²SCAN": 0.47, "HSE06": 0.5, "DD-PBE0": 0.49, "HISS": 0.52, "HSE06, relaxed": 0.49}, "most": {"r²SCAN": 2.18, "HSE06": 2.29, "DD-PBE0": 2.28, "HISS": 2.54, "HSE06, relaxed": 2.27}, "note": "In r²SCAN the defect would probably ionise first at 4 of them."}, "log10 of the rate per second of the lowest hop found at charge +1 (H moves among the metals), at 100 °C": {"sites": 8, "mean": {"r²SCAN": -3.8, "HSE06": -4.0, "DD-PBE0": -4.0, "HISS": -5.2, "HSE06, relaxed": -4.0}, "standard_deviation": {"r²SCAN": 6.7, "HSE06": 7.0, "DD-PBE0": 7.0, "HISS": 8.0, "HSE06, relaxed": 7.1}}, "log10 of the rate per second of the lowest hop found at charge +1 (H moves among the metals), at 250 °C": {"sites": 8, "mean": {"r²SCAN": 1.1, "HSE06": 0.9, "DD-PBE0": 1.0, "HISS": 0.1, "HSE06, relaxed": 1.0}, "standard_deviation": {"r²SCAN": 4.8, "HSE06": 5.0, "DD-PBE0": 5.0, "HISS": 5.7, "HSE06, relaxed": 5.1}}, "log10 of the rate per second of the lowest hop found at charge +1 (H moves among the metals), at 400 °C": {"sites": 8, "mean": {"r²SCAN": 3.8, "HSE06": 3.7, "DD-PBE0": 3.7, "HISS": 3.0, "HSE06, relaxed": 3.7}, "standard_deviation": {"r²SCAN": 3.8, "HSE06": 3.9, "DD-PBE0": 3.9, "HISS": 4.4, "HSE06, relaxed": 4.0}}}